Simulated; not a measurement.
{"step": "CH3C(CH)C(CH2)CH3* → CH3C(C)C(CH2)CH3* + H*", "face": "Ru(10-15)", "about": "Part of a network of reactions for the thermal atomic layer deposition of Ru on itself. The slab was cut from the crystal at rev-vdW-DF2's lattice (a = 2.711, c = 4.276 Å), and is 7.2 Å thick, with its lowest 50% of atoms held. It has narrow (0001) terraces, between steps of both close-packed sorts. In rev-vdW-DF2's tests of this slab with Cl, CO and an adatom, a finer k-mesh than the energies' moved an energy of adsorption by up to 0.01 eV (0.6%), a wider cell (where the site was the same) by 0.01 eV (0.6%), and more held layers by 0.13 eV (7.0%), where the percentages are of those energies' mean size.", "method": "Plane-wave PAW DFT in our DFT code. rev-vdW-DF2 made the structures and vibrations, from starts that learned potentials proposed, and r²SCAN+rVV10, optB88-vdW and RPBE are single points on those structures. optB88-vdW is close kin to rev-vdW-DF2, so their agreement shows little, and RPBE has no dispersion, so it binds large fragments too weakly. A star marks what is adsorbed. Each fragment is alone in its cell on a clean face, where a film that grows is crowded and rough. Energies are electronic, with no zero-point energy unless they say so. The slab is Ru80, with its lowest 40 atoms held, in a cell of 1.35 nm² by 25 Å, with a dipole correction. Its k-mesh is 2×2 shifted for structures and 3×3 for energies, which are extrapolated from a Gaussian smearing of 0.2 eV. Each energy had a search for lower electronic states. rev-vdW-DF2's also tested for a magnet, and the other methods have spin only where it found one. Wavenumbers are with the slab held still, so by the reduced mass the stretch of a bond to one of its atoms is too low, by up to about half where that atom is much the lighter. Reactants and products are each at their lowest found, and apart, from runs that aren't among those timed here. Atoms count as bonded within 1.22 times the sum of their covalent radii plus 0.1 Å, and hollows of different stacking aren't told apart.", "search": "The learned potential PET-MAD began 18 scans and 40 guesses with the bonds half made, and refined the lowest, which it also tried at 24 other places. Another learned potential climbed from 32 copies of the lowest tops. DFT tried 3 of the lowest paths, and a lower one may exist. Moves between sites and conformers are taken to be faster than the step. One calculator jumped between all these structures, which is the likely cause of any warning on its trajectory's energy.", "known_errors": ["Against 15 barriers of small molecules on Ru, Rh, Ir and NiAl, derived from measurements (three are those of functionals that match molecular beams, one of them RPBE), the mean absolute error was 0.41 eV (46% of the mean size) in rev-vdW-DF2, 0.50 (55%) in r²SCAN+rVV10, 0.35 (39%) in optB88-vdW and 0.16 (18%) in RPBE. On average rev-vdW-DF2 put the 7 from the gas 0.56 eV (77%) too low, the 5 splittings on the surface 0.29 eV (31%) too low and the 3 recombinations 0.28 eV (22%) too high. In rev-vdW-DF2, 29 differences between them of over 0.2 eV (0.87 on average) were 58% off, and 86% had the right sign. So rev-vdW-DF2 missed our pass mark (0.2 eV and 25%, with differences under 50% off and 85% right in sign). RPBE met it. Trends between faces are barely tested. No measured case had a halogen, a precursor or a large ligand, or was on Mo or a silicide.", "A random 162 steps were searched again on PET-MAD alone, about three times as hard and from another seed. In rev-vdW-DF2 its top was over 0.1 eV lower (about 14% of a typical barrier) in 24, and that much higher in 11. Only 10 of the lower ones were converged saddles that lead to the products, and those were at most 0.5 eV lower.", "As a test of the program alone, VASP made r²SCAN+rVV10 single points on the same structures for 1099 steps of smaller fragments without spin. Its barriers differed from our DFT code's by a mean 0.004 eV (0.6% of their mean size), and by at most 0.03."], "outcome": "The top is a saddle that was converged on DFT's forces, with a negative curvature along its mode. DFT relaxations from its two sides gave the structures before and after it. Those could stop at 0.05 eV/Å, so either may be a shelf and no true minimum.", "top_above_the_reactants_eV": {"rev-vdW-DF2": 0.21, "r²SCAN+rVV10": 0.23, "optB88-vdW": 0.23, "RPBE": 0.21, "range": "0.02 eV, 9% of their mean size (0.02 eV without RPBE)"}, "reaction_energy_eV": {"rev-vdW-DF2": -0.78, "r²SCAN+rVV10": -0.87, "optB88-vdW": -0.77, "RPBE": -0.71, "range": "0.16 eV, 20% of their mean size (0.10 eV without RPBE)", "signs": "agree"}, "rates": {"about": "By transition-state theory, at kT/h over the highest in free energy of the top and the two sides, with no tunnelling, diffusion or count of equivalent paths. Where two fragments meet, a constant is per site, and is to be multiplied by both coverages. The adsorbate's atoms vibrate harmonically on a rigid slab, with imaginary modes and those under 50 cm⁻¹ raised to that, which understates the entropy of what is loosely bound.", "°C": [200, 300, 400], "forward": {"rev-vdW-DF2_zero_point_change_to_the_top_eV": -0.11, "rev-vdW-DF2_prefactor_over_the_top_at_300_°C_per_s": "1.1e+13", "log10_rate_constant_per_s": {"rev-vdW-DF2": [11.9, 12.2, 12.4], "r²SCAN+rVV10": [11.6, 12.0, 12.2], "optB88-vdW": [11.7, 12.0, 12.2], "RPBE": [11.9, 12.2, 12.4], "range": [0.3, 0.2, 0.2], "range_without_RPBE": [0.3, 0.2, 0.2]}}, "backward": {"rev-vdW-DF2_zero_point_change_to_the_top_eV": -0.04, "rev-vdW-DF2_prefactor_over_the_top_at_300_°C_per_s": "1.6e+13", "log10_rate_constant_per_s": {"rev-vdW-DF2": [3.0, 4.8, 6.1], "r²SCAN+rVV10": [1.7, 3.8, 5.3], "optB88-vdW": [2.9, 4.7, 6.1], "RPBE": [3.7, 5.4, 6.6], "range": [2.0, 1.6, 1.3], "range_without_RPBE": [1.3, 1.0, 0.8]}}}, "in_rev-vdW-DF2": {"apart": {"CH3C(CH)C(CH2)CH3*": "C to 3 Ru; H to 1 Ru; C to 1 Ru (×2); C to 2 Ru", "CH3C(C)C(CH2)CH3*": "C to 3 Ru; C to 1 Ru (×2); C to 2 Ru", "H*": "H to 2 Ru"}, "along_the_path": {"before": {"eV_against_the_top_on_the_structures_mesh": -0.11, "parting_C1–H2_Å": 1.21, "bonded": "C to 3 Ru; H to 1 Ru (×2); C to 1 Ru (×3); C to 2 Ru"}, "top": {"eV_against_the_top_on_the_structures_mesh": 0.0, "parting_C1–H2_Å": 1.39, "bonded": "C to 3 Ru; H to 1 Ru; C to 1 Ru (×2); C to 2 Ru"}, "after": {"eV_against_the_top_on_the_structures_mesh": -0.77, "parting_C1–H2_Å": 2.89, "bonded": "C to 3 Ru; H to 3 Ru; C to 1 Ru (×2); C to 2 Ru"}}, "at_the_top": {"bonds_to_the_slab_Å": {"C1–Ru(s)": [2.06, 2.07, 2.13], "H2–Ru(s)": [1.87], "C3–Ru(s)": [2.29], "C8–Ru(s)": [2.41, 2.44], "C9–Ru(s)": [2.1]}, "own_bonds_Å": {"C1–H2": 1.39, "C1–C3": 1.47, "C3–C4": 1.52, "C3–C8": 1.47, "C8–C9": 1.45, "C8–C12": 1.52}, "bader_charge_e": -0.71, "bader_charges_e": {"C1": -0.51, "C3": -0.07, "C4": 0.03, "C8": -0.12, "C9": -0.18, "C12": 0.02}, "work_function_eV": {"clean": 4.87, "with_it": 4.34}, "d_band_centre_of_the_bonded_atoms_when_clean_eV": -1.45, "largest_move_of_a_slab_atom_Å": 0.16, "wavenumbers_cm-1": "645i 71 105 142 167 173 224 260 277 313 347 403 423 462 514 546 597 662 726 864 922 958 967 987 995 1090 1165 1242 1275 1290 1342 1354 1398 1404 1413 1416 1430 2880 2890 2930 2940 2981 3007 3023 3055", "structure_Å": "C1 0.00 0.00 0.06; H2 -0.40 -1.33 0.18; C3 0.74 0.65 1.15; C4 -0.01 1.65 2.01; H5 -0.59 1.11 2.78; H6 -0.72 2.23 1.40; H7 0.66 2.35 2.51; C8 1.90 -0.02 1.74; C9 1.99 -1.47 1.78; H10 2.70 -1.88 2.51; H11 1.06 -2.05 1.70; C12 2.74 0.75 2.74; H13 2.22 0.83 3.71; H14 2.97 1.79 2.42; H15 3.70 0.25 2.90; Ru(s) 0.22 1.32 -1.51; Ru(s) 0.55 -1.42 -1.43; Ru(s) -1.92 -0.28 -0.63; Ru(s) 2.48 1.50 -0.08; Ru(s) 2.90 -1.22 -0.10"}}, "run_times": ["a search for a fragment's poses with the learned potential PET-MAD (95 atoms): 1,410 s on 16 vCPUs (Intel Xeon).", "a search for a step's saddles with the learned potential PET-MAD (95 atoms): 696 s on 16 vCPUs (AMD EPYC).", "rev-vdW-DF2 search for a saddle and its ends in our DFT code, with the learned potential PET-MAD choosing the steps (95 atoms): 1,252 s on 16 vCPUs (AMD EPYC).", "rev-vdW-DF2 relaxation of a slab in our DFT code (80 atoms): 45 s on 16 vCPUs (AMD EPYC).", "rev-vdW-DF2 single point on a slab in our DFT code, with a search for lower electronic states, 3 runs (80 to 95 atoms): 31 to 467 s each on 16 vCPUs (AMD EPYC).", "r²SCAN+rVV10 single point on a slab in our DFT code, with a search for lower electronic states, 2 runs (80 to 95 atoms): 170 to 230 s each on 16 vCPUs (AMD EPYC).", "optB88-vdW single point on a slab in our DFT code, with a search for lower electronic states, 2 runs (80 to 95 atoms): 45 to 84 s each on 16 vCPUs (AMD EPYC).", "RPBE single point on a slab in our DFT code, with a search for lower electronic states, 2 runs (80 to 95 atoms): 39 to 180 s each on 16 vCPUs (AMD EPYC, Intel Xeon).", "searches for saddles and their ends with a learned potential, and not DFT (95 atoms): 13 s on one shared H100.", "rev-vdW-DF2 force constants of an adsorbate by finite differences in our DFT code, 3 runs (95 atoms): 756 to 995 s each on 16 vCPUs (AMD EPYC)."]}